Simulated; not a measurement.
{"series": "The resistivity of foreign atoms on the Si site 4a of W5Si3", "what_changes": "the foreign element", "about": "These values are gathered from the members' own records, and the series may have further members that aren't given here. A pair of members is compared in the methods that have both. The methods disagree on it if two put it in opposite orders, each by more than any stated margin, and it's otherwise too close to tell if one is within that margin. Signs are counted likewise. A percentage is null where the mean size is within the margin. Agreement between methods doesn't show that they're right.", "quantities": [{"quantity": "the added resistivity in the dilute limit, in µΩ·cm per at.%, as a mean over directions", "methods_and_checks": ["The cold residual resistivity of a lone relaxed defect, by plane-wave PAW DFT, with no spin–orbit coupling. This method passed its lab check on elemental metals. The main method differed from the measured residual resistivities of 67 solutes and vacancies, in 12 elemental metals, by 30% on average, where our limit for passing is 35%. The 6 vacancies were off by a factor of 1.6 on average (5 too high), and the 12 solutes in cobalt by a factor of 1.6 on average (11 too low). The worst was a magnetic solute, too low by a factor of 4.9 in r²SCAN, but within a quarter in three other functionals. The main method differed from 6 less certain values, among them Ru's only two, by a factor of 2.3 on average. We found no measurement for Rh, Ir or a compound."], "members": [{"member": "C", "note": "The small cell's value is 23% lower, so the large one's may not have converged. Spin–orbit coupling, which these values lack, raises the small cell's by 28%.", "r²SCAN": 36.5, "PBEsol": 33.5, "RPBE": 37.0, "LAK": 39.9}, {"member": "N bound to a vacancy on the Si site 4a", "note": "Spin–orbit coupling, which these values lack, raises the small cell's by 21%.", "r²SCAN": 52.8, "PBEsol": 52.5, "RPBE": 53.0, "LAK": 53.1}, {"member": "O bound to a vacancy on the Si site 4a", "note": "Spin–orbit coupling, which these values lack, raises the small cell's by 23%.", "r²SCAN": 41.5, "PBEsol": 41.1, "RPBE": 41.8, "LAK": 42.0}, {"member": "Cl bound to a vacancy on the Si site 4a", "note": "Spin–orbit coupling, which these values lack, raises the small cell's by 31%.", "r²SCAN": 39.8, "PBEsol": 40.0, "RPBE": 40.3, "LAK": 39.9}], "agreement": {"margin": 0.1, "all methods": {"on_each_member's_sign": {"agree": 4, "disagree": 0}, "on_each_pair's_order": {"agree": 5, "disagree": 0, "too_close_to_tell": 1}}, "PBEsol against r²SCAN": {"on_each_member's_sign": {"agree": 4, "disagree": 0}, "on_each_pair's_order": {"agree": 6, "disagree": 0}, "mean_difference": -0.875, "mean_absolute_difference_as_percent_of_the_mean_size": 2.3, "mean_absolute_difference_in_changes_between_members_as_percent_of_their_mean_size": 19.2}, "RPBE against r²SCAN": {"on_each_member's_sign": {"agree": 4, "disagree": 0}, "on_each_pair's_order": {"agree": 6, "disagree": 0}, "mean_difference": 0.375, "mean_absolute_difference_as_percent_of_the_mean_size": 0.9, "mean_absolute_difference_in_changes_between_members_as_percent_of_their_mean_size": 2.2}, "LAK against r²SCAN": {"on_each_member's_sign": {"agree": 4, "disagree": 0}, "on_each_pair's_order": {"agree": 5, "disagree": 0, "too_close_to_tell": 1}, "mean_difference": 1.08, "mean_absolute_difference_as_percent_of_the_mean_size": 2.5, "mean_absolute_difference_in_changes_between_members_as_percent_of_their_mean_size": 20.0}}}]}